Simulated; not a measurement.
{"formula": "Li23Sr6", "space_group": "Fm-3m", "property": "relaxed structure and formation energy", "method": {"name": "r²SCAN", "program": "dft", "known_error": "On alloys and other crystals with few anions or none in our tests, it missed measured formation enthalpies by 0.05 eV per atom and volumes by 1.5% on average. Its competing phases and elements may have used one too. Put on one zero, their energies agreed within 0.13 meV per atom in nine of ten, but about one magnetic run in fifty ended in another state."}, "notes": ["A learned potential took the relaxation's first steps, and DFT finished it. No distortion of lower symmetry was looked for, except any that an order of spins or orbitals brings, so the crystal may be unstable against one.", "The hull is built from a list of measured and predicted phases of these elements, in the same method. Most of those were relaxed by a learned potential and then loosely by DFT, which in a few left the potential's cell as it was.", "The states at the Fermi level are averaged over about 0.1 eV.", "A label such as Li1 counts that element's sites, in the structure's order.", "The formation energy is relative to bcc Li and fcc Sr (ferromagnetic in r²SCAN, unlike the real metal; the moments lower it by about 8 meV per atom).", "Our list of phases has no other structure of this formula, so none was compared."], "structure": {"cell": {"a": 14.932}, "sites": [["Li", "4a", 0, 0, 0], ["Li", "24d", 0, 0.25, 0.25], ["Li", "32f", 0.1213, 0.1213, 0.1213], ["Li", "32f", 0.3226, 0.3226, 0.3226], ["Sr", "24e", 0.2941, 0, 0]], "relaxed_in": "r²SCAN", "before_relaxation": {"source": "a measured one from the Crystallography Open Database", "space_group": "Fm-3m", "cell": {"a": 15.05}, "sites": [["Li", "4a", 0, 0, 0], ["Li", "24d", 0, 0.25, 0.25], ["Li", "32f", 0.122, 0.122, 0.122], ["Li", "32f", 0.322, 0.322, 0.322], ["Sr", "24e", 0.297, 0, 0]]}}, "values": {"formation_energy_eV_per_atom": -0.008, "energy_above_hull_meV_per_atom": 0, "cohesive_energy_eV_per_atom": 1.63, "band_gap_eV": 0.0, "states_at_fermi_level_per_eV_per_atom": 0.62, "unenhanced_sommerfeld_coefficient_mJ_per_K2_per_mol_of_atoms": 1.45, "density_g_per_cm3": 1.37, "volume_Å3_per_atom": 28.7, "magnetic_order": "none", "dimensions_of_bonding": 3, "is_polar": false, "nearest_neighbours_Å": {"Li–Li": 3.06, "Li–Sr": 3.64}, "neighbours": {"Li1": "8 Li at 3.14 Å [cube]", "Li2": "8 Li (4 at 3.06 and 4 at 3.27 Å) and 4 Sr at 3.79 Å [icosahedron]", "Li3": "10 Li at 3.14 to 3.62 Å and 3 Sr at 3.64 Å", "Li4": "9 Li (3 at 3.06, 3 at 3.07 and 3 at 3.23 Å) and 3 Sr at 3.77 Å [icosahedron]", "Sr": "12 Li (4 at 3.64, 4 at 3.77 and 4 at 3.79 Å) and 4 Sr at 4.35 Å"}, "lowest_mixture_of_other_formulas": [{"formula": "Li4Sr", "space_group": "P6_3/mmc", "share_of_atoms": 0.948, "formation_energy_eV_per_atom": -0.006, "structure_is_by_analogy": true}, {"formula": "Li2Sr", "space_group": "P6_3/mmc", "share_of_atoms": 0.052, "formation_energy_eV_per_atom": -0.008, "structure_is_by_analogy": true}], "energy_above_that_mixture_meV_per_atom": -2}, "measured": ["Measured at an unlisted temperature: a = 15.050 Å (Dopovidi Akademii Nauk Ukrains'koi RSR, page 1489, 1963; COD 1522210). The relaxed volume is 2.3% smaller. In the measured cell, the relaxed fractional coordinates put every atom within 0.05 Å of its measured place.", "Measured: volume 28.40 Å³/atom (diffraction).", "Measured: volume 29.39 Å³/atom (diffraction)."], "notes_on_the_results": {"notes": ["The relaxed crystal is itself among the listed phases, one from the Materials Project, and the Materials Project or the COD lists a sample in its space group.", "No moments survive from a start with parallel spins. The first, coarse run had moments, which died in the relaxation."]}, "run_times": {"relaxation_and_ground_state": ["r²SCAN single point, 2 runs (29 atoms): 15 s (4×4×4 k-mesh, light settings) and 52 s (16 k-points, spin-polarised) on 4 vCPUs (AMD EPYC).", "r²SCAN single point (29 atoms, 4×4×4 k-mesh, spin-polarised, light settings): 16 s on 16 vCPUs (AMD EPYC).", "r²SCAN relaxation, 2 runs (29 atoms): 11 s (5×5×5 k-mesh, 3 steps) and 40 s (4×4×4 k-mesh, spin-polarised, 5 steps) on 16 vCPUs (AMD EPYC).", "r²SCAN single point with band energies (29 atoms, 4×4×4 k-mesh, bands at 32 k-points): 18 s on 16 vCPUs (AMD EPYC).", "Together these used 27 vCPU-minutes."]}}